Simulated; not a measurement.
{"formula": "Sc3Zr3RuTe2", "space_group": "P-62m", "property": "optical response and colour of a metal", "method": {"name": "r²SCAN", "program": "dft", "known_error": "In our tests on 21 metals, its reflectance near 633 nm missed the measured one by 4 percentage points in the median, but by 19 to 28 in copper, TiN and AuAl₂, and in an earlier test by 38 in VN."}, "notes": ["The spectrum is that of independent particles, without local fields or spin–orbit coupling. The free electrons' damping isn't calculated, but taken as 0.1 eV. The transitions between bands are smeared by 0.1 eV, and their lifetimes, which would smooth peaks and dips, are left out.", "A reflectance is a flat surface's at normal incidence, and the colour is that of its mirror reflection in daylight. They and ε are means over polarisations. The film is free-standing and has that mean ε, and the sunlight is AM1.5G. The sphere is far smaller than the wavelength, and a value for a range is a mean over photon energy. The dip is the lowest clear local minimum from 390 to 750 nm, and its place is only rough.", "The lowest plasmon is taken as the first energy at which ε₁ rises through zero with an ε₂ under 2, or under 5 if that zero is sharp. The strongest peak of energy loss can lie far higher. Over 8 eV ε₁ often grazes zero, so the plasmon can be many eV wide, and another zero could have counted. Its energy hasn't been tested against measurement."], "values": {"unscreened_plasma_energy_of_free_electrons_eV": 2.55, "least_unscreened_plasma_energy_over_polarisations_eV": 1.35, "polarisation_of_plasmon_and_onset": "along c", "lowest_plasmon_eV": 15.72, "interband_onset_eV": null, "reflectance_percent": {"450 nm": 49, "550 nm": 53, "633 nm": 56, "650 nm": 57}, "permittivity_at_633_nm": {"ε1": -2.6, "ε2": 20}, "dip_in_reflectance": {"wavelength_nm": 480, "reflectance_percent": 45}, "interband_ε2": {"0.5 eV": 59, "0.75 eV": 49, "1 eV": 47, "1.25 eV": 37, "1.5 eV": 29, "2 eV": 19, "3 eV": 13, "5 eV": 7.2}, "plasmonic_quality_−ε1/ε2_at_633_nm": 0.13, "colour_CIELAB": {"L*": 78, "a*": 2, "b*": 5, "C*": 5}, "sunlight_absorbed_by_an_opaque_piece_percent": 42, "daylight_through_a_10_nm_film_percent": 26, "width_of_hyperbolic_range_eV": 0.0, "absorption_of_a_small_sphere_in_water_um2_per_um3": {"400 to 700 nm": 16, "700 to 1350 nm": 4.4}, "mean_interband_ε2_from_800_to_2500_nm": 43}, "structure": {"cell": {"a": 7.742, "c": 3.703}, "sites": [["Sc", "3f", 0.2394, 0, 0], ["Zr", "3g", 0.5982, 0, 0.5], ["Ru", "1b", 0, 0, 0.5], ["Te", "2c", "1/3", "2/3", 0]], "relaxed_in": "r²SCAN", "starting_structure": "a calculated one from the Open Quantum Materials Database"}, "ground_state": {"method": "r²SCAN", "program": "dft", "energy_above_hull_meV_per_atom": 83, "magnetic_order": "none"}, "notes_on_the_results": {"notes": ["The free electrons' plasma energy is 2.55 eV (1.4 across c and 4.0 along c). The plasmon is given for light polarised along c, where the crystal conducts best. That polarisation's ε₁ first rises through zero at 3.32 eV, but with an ε₂ of 11 that is too damped to count as a plasmon. The lowest zero that is sharp, or has little loss, is the plasmon at 15.72 eV.", "For light polarised along c, the ε₂ of the transitions between bands is already over 1 at 0.3 eV, the lowest energy that is looked at, so no onset is given. A clear window, in which it stays under 1 just above the plasmon, is looked for only where the plasmon lies under 5 eV.", "At 633 nm, depending on the polarisation, it reflects 55% across c and 59% along c, a contrast of 4 points.", "The absorption of a small sphere of it in water has no strong, clear peak between 0.5 and 5 eV, but rises to 68 μm² per μm³ by 5 eV. The sphere's plasmon needs ε₁ near −3.5 and a small ε₂.", "From 0.3 eV, the lowest energy that is looked at, to 1.42 eV, ε₁ is negative for one polarisation and positive for another, and that is the widest of several such stretches. But to count as hyperbolic it has to be larger in size than ε₂ in both, and no such range is 0.05 eV wide. Within that stretch it comes nearest at 0.35 eV, where ε is 52 + 78i across c and −76 + 119i along c."]}, "run_times": {"this_property": ["r²SCAN single point with independent-particle optics (9 atoms, 432 k-points, 152 bands, k·p interpolation between the k-points): 5.5 min on 4 vCPUs (Intel Xeon)."]}}